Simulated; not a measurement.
{"formula": "BaCrF4", "space_group": "C2/m", "property": "band gap and magnetic moments under pressure", "method": {"name": "r²SCAN+U (U = 1 eV on Cr), from cells of slightly less and more volume with the shape and atoms relaxed, at 0 K", "program": "dft", "known_error": "In our tests of r²SCAN on nine mostly stiff crystals without moments, the gap's dE/d ln V was on average 1.0 eV from the measured one and its dE/dP 7 meV per GPa, though a soft crystal's error per GPa can be many times that, and those tests say nothing of a magnet's slopes."}, "notes": ["The remaining notes are on the crystal's structure and ground state.", "In our tests on five chlorides and bromides, the gap in r²SCAN with a U was up to 1.5 eV too narrow. We have tested no fluoride, whose gap may be several eV too narrow.", "r²SCAN+U can choose the wrong magnetic order, or give one to a crystal that really has none."], "caution": "Some of these results are doubtful; see the notes after them.", "structure": {"cell": {"a": 6.344, "b": 6.127, "c": 5.572, "beta": 103.03}, "sites": [["Ba", "2a", 0, 0, 0], ["Cr", "2d", 0, 0.5, 0.5], ["F", "8j", 0.158, 0.2813, 0.7278]], "relaxed_in": "r²SCAN+U (U = 1 eV on Cr)", "starting_structure": "a calculated one from the Alexandria database"}, "values": {"gap_slope_with_pressure_meV_per_GPa": -10.2, "gap_slope_with_log_volume_eV": 0.37, "least_direct_gap_slope_with_log_volume_eV": 1.79, "log_moment_slope_with_log_volume": 0.03, "hydrostatic_bulk_modulus_GPa": 36.5}, "ground_state": {"method": "r²SCAN+U", "program": "dft", "energy_above_hull_meV_per_atom": 75, "band_gap_eV": 3.22, "magnetic_order": "ferromagnetic", "kind_of_order_is_decided_in_this_method": false}, "notes_on_the_results": {"notes": ["With 2% less and more volume (steps of 0.02 in ln V), and the shape and atoms relaxed, in the same magnetic order, the pressure changes by +0.77 and −0.69 GPa, which is a bulk modulus of 36.5 GPa. Each 1% of volume changes a by 0.48%, b by 0.26% and c by 0.37%, and the angles too.", "The r²SCAN+U gap changes by −9 meV when squeezed and by +6 meV when stretched, so dE/d ln V is 0.37 eV and dE/dP is −10.2 meV per GPa.", "The least direct gap changes by −37 meV when squeezed and by +35 meV when stretched, so its dE/d ln V is 1.79 eV and its dE/dP is −48.9 meV per GPa.", "The integral of the spin density's size, which is 0.68 μB per atom, changes by −0.05% when squeezed and by +0.05% when stretched, so d ln m/d ln V is 0.03. The net moment doesn't change.", "A slope of under 1 eV in the volume is within the method's error, so even its sign is unsure.", "The remaining notes are on the crystal's structure and ground state.", "Another structure of this formula, one built by analogy with a form of SrCrF₄, in space group I4/mcm, lies 25 meV per atom below the crystal.", "The lowest calculated mixture of competing phases rests on the fitted energy of Cr, with which that metal's compounds are usually off by 0.1 eV for each of its atoms, and seldom by over 0.3. Alloys and other metal-rich compounds of Cr are left out in r²SCAN+U, and one of them might lower the mixture.", "The magnetic order is undecided, since the lowest states are too close to rank with confidence.", "The gap depends on the order: in r²SCAN+U and on the same k-points, another state, with opposed spins and no net moment, has a gap that is 0.21 eV wider."]}, "run_times": {"this_property": ["r²SCAN+U relaxation in a fixed cell, 7 runs (6 atoms, 360 k-points, spin-polarised): from 8 s to 20 s (both of those: 2 steps) on 16 vCPUs, summing to 96 s.", "r²SCAN+U single point with band energies, 3 runs (6 atoms, 360 k-points, spin-polarised): from 7 s (bands at 88 k-points) to 15 s (bands at 80 k-points) on 16 vCPUs, summing to 35 s.", "Together these used 35 vCPU-minutes."]}}